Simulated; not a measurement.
{"material": "Zr₃Ga₂ on InAs(001)", "family": "metallic compounds on III–V and II–VI semiconductors", "design": {"semiconductor": "InAs", "face": "(001)", "contact": "Zr3Ga2"}, "name": "Zr₃Ga₂ on InAs(001)", "semiconductor": "InAs", "semiconductor_face": "(001)", "contact": "Zr3Ga2", "contact_structure": "relaxed from COD 1522710", "contact_space_group": "P4/mbm", "spin": "none, so any magnetic order is left out", "terminating_element": null, "segregated_element": null, "method": "Periodic cells of alternating semiconductor and contact, each with two interfaces and its own orientation of the contact, which takes the strain. The learned potential PET-MAD chose each cell's endings and arrangement. Our DFT code then relaxed all but the semiconductor's middle in r²SCAN (PAW, 480 eV). A barrier joins r²SCAN's Fermi level to the bulk's HSE06 band edges through the electrostatic potential in that middle, with spin–orbit coupling in the valence edge. It and the interface energy are means of the cell's two interfaces. The interface energy is against the bulk semiconductor and the strained contact, whose strain energy is the learned potential's, at the chemical potentials given, which are in the middle of any range that is left free, and against the pure element for any added atoms. That with no reservoir has each cell at the potentials that favour it least, of those that the two crystals allow. A relaxation has settled once its forces are under 0.12 eV/Å and the next step promises under 0.03 eV, or once they are under 0.35 eV/Å and two steps have gained under 0.03 eV.", "check_against_measurements": {"summary": "This method failed its comparison with measurements on such contacts. Against 47 published barriers of cleanly laid contacts on III–V crystals, nearly all pure metals and two on an antimony-covered face, it was 0.30 eV off (root mean square), and 0.19 eV too low on average. The difference between two contacts on one crystal was 0.22 eV off, which is worse than the 0.17 eV of predicting none, though the difference between two semiconductors under one metal did beat that. These compounds, the ordered alloys and interface energies are unchecked. So these values are this method's, and aren't known to be a real contact's.", "properties": {}}, "notes": ["arsenic's chemical potential is against its layers as r²SCAN relaxed them, which lie much further apart than in grey arsenic", "every interface is clean and at 0 K; the search lets the outer 3 to 4 Å of each crystal mix, which for a reactive metal can take up most or all of the contact, as that may be only 11 Å thick", "the search is short and can miss the lowest arrangement, and the barriers have no image lowering or band bending", "the k-mesh is shifted to leave out the zone's centre, so states at a band's very edge aren't sampled; a negative barrier means that the Fermi level lies in the band, and its size is rough", "VASP supplied the band edges' small steps from the k-mesh to the true extrema, and the spin–orbit shift"], "caution": "Some of these results are doubtful; see the notes after them.", "electron_barrier_eV": -0.42, "hole_barrier_eV": 0.67, "hse06_band_gap_eV": 0.25, "interface_energy_J_per_m2": -0.34, "interface_energy_with_no_reservoir_J_per_m2": 0.22, "values_are": "means over the cells", "cells_without_a_result": 0, "barrier_standard_error_eV": 0.14, "barrier_standard_error_is": "from the 0.14 eV by which such a contact's cells usually scatter", "chemical_potentials_against_the_elements_eV": {"In": -0.39, "As": -0.39, "Zr": -0.52, "Ga": -0.78}, "cells": [{"contact_face": "(001)", "contact_strains_percent": [-6.8, -6.8], "area_angstrom2": 93.3, "formula": "As46Ga24In40Zr44", "electron_barrier_eV": -0.42, "hole_barrier_eV": 0.67, "interface_energy_J_per_m2": -0.34, "rough_electron_barriers_at_the_semiconductors_upper_and_lower_faces_from_the_field_in_its_middle_eV": [-0.32, -0.53], "k_mesh": [4, 4, 1], "largest_force_eV_per_angstrom": 0.112, "relaxation_settled": true, "thickest_mixed_layer_angstrom": 0.0, "contact_atoms": 68, "contact_atoms_over_3.6_angstrom_from_the_semiconductors": 45, "structure_from_the_learned_potential": {"lattice_angstrom": [[4.319, 8.638, 0.0], [-8.638, 4.319, 0.0], [2.876, -3.49, 39.631]], "species": ["Zr", "Zr", "Zr", "Ga", "Zr", "Ga", "Ga", "Ga", "Ga", "Ga", "Ga", "Ga", "Zr", "Zr", "Zr", "Zr", "Zr", "Zr", "Zr", "Zr", "As", "As", "As", "As", "As", "As", "In", "In", "In", "In", "In", "As", "As", "As", "As", "As", "In", "In", "In", "In", "In", "As", "As", "As", "As", "As", "In", "In", "In", "In", "In", "As", "As", "As", "As", "As", "In", "In", "In", "In", "In", "As", "As", "As", "As", "As", "In", "In", "In", "In", "In", "As", "As", "As", "As", "As", "In", "In", "In", "In", "In", "As", "As", "As", "As", "As", "In", "In", "In", "In", "In", "As", "As", "As", "As", "As", "In", "In", "In", "In", "In", "As", "As", "As", "As", "As", "Zr", "Zr", "Zr", "Zr", "Zr", "Zr", "Zr", "Zr", "Ga", "Ga", "Ga", "Ga", "Ga", "Ga", "Ga", "Ga", "Zr", "Zr", "Zr", "Zr", "Zr", "Zr", "Zr", "Zr", "Zr", "Zr", "Zr", "Zr", "Ga", "Ga", "Ga", "Ga", "Ga", "Ga", "Ga", "Ga", "Zr", "Zr", "Zr", "Zr", "Zr", "Zr", "Zr", "Zr", "Zr", "Zr", "Zr", "Zr"], "cartesian_positions_angstrom": [[1.659, 4.464, -16.857], [3.818, 8.761, -16.82], [-2.624, 6.585, -16.747], [-5.35, 6.606, -16.745], [-0.503, 10.906, -16.715], [-0.493, 2.842, -16.745], [-4.813, 10.371, -16.732], [-6.443, 4.43, -16.715], [0.075, 6.617, -16.688], [-2.656, 9.273, -16.643], [-2.67, 3.897, -16.625], [1.145, 8.779, -16.596], [-7.4, 6.331, -14.8], [-4.452, 4.777, -14.727], [-4.585, 8.301, -14.742], [-2.978, 11.342, -14.72], [-0.749, 4.888, -14.682], [-0.915, 8.43, -14.672], [2.157, 6.868, -14.646], [-2.257, 1.9, -14.621], [3.87, 8.764, -13.999], [-2.768, 6.591, -13.83], [-0.46, 10.939, -13.645], [-0.293, 3.149, -12.82], [0.278, 6.791, -12.809], [-4.466, 10.003, -12.784], [-6.344, 6.575, -11.945], [-2.324, 2.108, -11.47], [-2.259, 10.807, -11.44], [-1.844, 6.411, -11.281], [2.265, 6.441, -11.118], [-6.478, 4.447, -10.132], [-6.483, 8.437, -9.947], [-2.121, 8.649, -9.927], [-2.257, 4.25, -9.882], [2.205, 8.691, -9.818], [-0.012, 4.242, -8.412], [-4.437, 4.363, -8.411], [-8.522, 4.342, -8.405], [-4.338, 8.622, -8.406], [0.013, 8.642, -8.33], [-0.012, 10.835, -6.888], [-4.324, 6.486, -6.87], [-4.306, 10.799, -6.912], [0.008, 2.135, -6.855], [0.001, 6.432, -6.903], [2.16, 6.478, -5.344], [-2.16, 2.16, -5.344], [-2.16, 6.478, -5.344], [-2.16, 10.797, -5.344], [-6.478, 6.478, -5.344], [2.16, 8.638, -3.818], [-2.16, 4.319, -3.818], [-2.16, 8.638, -3.818], [-6.478, 4.319, -3.818], [2.16, 4.319, -3.818], [-4.319, 8.638, -2.29], [0.0, 0.0, -2.29], [0.0, 4.319, -2.29], [0.0, 8.638, -2.29], [-4.319, 4.319, -2.29], [-4.319, 10.797, -0.764], [0.0, 2.16, -0.764], [0.0, 6.478, -0.764], [-4.319, 2.16, -0.764], [-4.319, 6.478, -0.764], [-2.16, 6.478, 0.764], [-2.16, 10.797, 0.764], [-6.478, 6.478, 0.764], [2.16, 6.478, 0.764], [-2.16, 2.16, 0.764], [-2.16, 8.638, 2.29], [-6.478, 4.319, 2.29], [2.16, 4.319, 2.29], [2.16, 8.638, 2.29], [-2.16, 4.319, 2.29], [0.0, 4.319, 3.818], [0.0, 8.638, 3.818], [-4.319, 4.319, 3.818], [-4.319, 8.638, 3.818], [4.319, 8.638, 3.818], [0.0, 6.478, 5.344], [-4.319, 2.16, 5.344], [-4.319, 6.478, 5.344], [-4.319, 10.797, 5.344], [0.0, 2.16, 5.344], [-6.49, 6.509, 6.922], [2.194, 6.425, 6.804], [-2.128, 2.15, 6.863], [-2.195, 6.509, 6.855], [-2.186, 10.774, 6.862], [2.363, 8.563, 8.285], [-2.399, 8.642, 8.426], [-2.083, 4.347, 8.42], [-6.546, 4.289, 8.472], [2.026, 4.419, 8.504], [-0.005, 8.231, 9.463], [-4.286, 3.844, 9.723], [-0.095, 5.252, 10.01], [-4.576, 8.615, 10.204], [-0.007, 0.1, 10.191], [0.99, 10.213, 10.933], [0.214, 3.109, 11.915], [-4.111, 5.338, 11.996], [2.405, 7.315, 12.032], [-2.009, 9.629, 12.098], [-0.091, 7.881, 12.683], [-1.517, 1.262, 12.826], [2.039, 4.858, 12.84], [-6.634, 5.665, 12.861], [-1.617, 4.852, 12.886], [-3.757, 11.361, 12.93], [-4.572, 2.817, 12.938], [-3.668, 7.773, 12.935], [0.249, 5.795, 14.766], [-1.899, 6.892, 14.817], [0.748, 9.57, 14.824], [-2.477, 3.109, 14.813], [-5.729, 7.4, 14.838], [0.189, 0.427, 14.859], [-4.64, 9.594, 14.87], [-6.274, 3.673, 14.889], [0.213, 3.118, 14.884], [2.357, 7.43, 14.895], [-4.089, 5.273, 14.958], [-1.932, 9.592, 14.99], [-1.522, 1.275, 16.846], [-3.654, 7.739, 16.837], [1.936, 4.946, 16.827], [-4.52, 2.797, 16.856], [-3.812, 11.335, 16.847], [-1.578, 4.816, 16.835], [-0.065, 7.836, 16.864], [-6.609, 5.725, 16.865], [0.759, 9.589, 18.89], [-5.716, 7.446, 18.879], [0.209, 0.41, 18.886], [-1.912, 6.883, 18.876], [-4.646, 9.595, 18.872], [-2.478, 3.108, 18.889], [0.242, 5.794, 18.887], [-6.266, 3.662, 18.884], [0.218, 3.103, 18.897], [-1.95, 9.591, 18.874], [2.376, 7.431, 18.89], [-4.094, 5.28, 18.891], [-1.495, 1.251, 20.946], [-3.656, 7.791, 20.888], [1.957, 4.964, 20.952], [-4.535, 2.775, 20.894], [-3.814, 11.319, 20.934], [-1.569, 4.819, 20.908], [-0.075, 7.838, 20.922], [-6.618, 5.73, 20.906]]}, "structure_relaxed_in_r2scan": {"lattice_angstrom": [[4.319, 8.638, 0.0], [-8.638, 4.319, 0.0], [2.867, -3.486, 39.544]], "species": ["Zr", "Zr", "Zr", "Ga", "Zr", "Ga", "Ga", "Ga", "Ga", "Ga", "Ga", "Ga", "Zr", "Zr", "Zr", "Zr", "Zr", "Zr", "Zr", "Zr", "As", "As", "As", "As", "As", "As", "In", "In", "In", "In", "In", "As", "As", "As", "As", "As", "In", "In", "In", "In", "In", "As", "As", "As", "As", "As", "In", "In", "In", "In", "In", "As", "As", "As", "As", "As", "In", "In", "In", "In", "In", "As", "As", "As", "As", "As", "In", "In", "In", "In", "In", "As", "As", "As", "As", "As", "In", "In", "In", "In", "In", "As", "As", "As", "As", "As", "In", "In", "In", "In", "In", "As", "As", "As", "As", "As", "In", "In", "In", "In", "In", "As", "As", "As", "As", "As", "Zr", "Zr", "Zr", "Zr", "Zr", "Zr", "Zr", "Zr", "Ga", "Ga", "Ga", "Ga", "Ga", "Ga", "Ga", "Ga", "Zr", "Zr", "Zr", "Zr", "Zr", "Zr", "Zr", "Zr", "Zr", "Zr", "Zr", "Zr", "Ga", "Ga", "Ga", "Ga", "Ga", "Ga", "Ga", "Ga", "Zr", "Zr", "Zr", "Zr", "Zr", "Zr", "Zr", "Zr", "Zr", "Zr", "Zr", "Zr"], "cartesian_positions_angstrom": [[1.686, 4.449, -16.972], [3.837, 8.757, -16.813], [-2.616, 6.584, -16.735], [-5.349, 6.576, -16.734], [-0.486, 10.899, -16.692], [-0.49, 2.841, -16.732], [-4.795, 10.366, -16.716], [-6.427, 4.433, -16.669], [0.097, 6.616, -16.685], [-2.658, 9.272, -16.635], [-2.647, 3.897, -16.602], [1.165, 8.764, -16.566], [-7.383, 6.326, -14.807], [-4.409, 4.747, -14.711], [-4.588, 8.304, -14.762], [-2.97, 11.348, -14.713], [-0.711, 4.888, -14.712], [-0.918, 8.423, -14.686], [2.152, 6.864, -14.661], [-2.251, 1.9, -14.621], [3.877, 8.774, -13.96], [-2.757, 6.598, -13.864], [-0.457, 10.918, -13.662], [-0.252, 3.15, -12.819], [0.239, 6.82, -12.802], [-4.458, 10.017, -12.786], [-6.31, 6.589, -11.966], [-2.312, 2.08, -11.508], [-2.238, 10.817, -11.46], [-1.892, 6.409, -11.292], [2.251, 6.45, -11.16], [-6.48, 4.462, -10.121], [-6.499, 8.451, -9.952], [-2.141, 8.657, -9.913], [-2.253, 4.23, -9.885], [2.193, 8.683, -9.814], [-0.019, 4.251, -8.424], [-4.432, 4.357, -8.42], [-8.532, 4.344, -8.411], [-4.352, 8.63, -8.412], [0.003, 8.636, -8.335], [-0.012, 10.833, -6.874], [-4.324, 6.487, -6.865], [-4.311, 10.803, -6.895], [0.006, 2.144, -6.85], [-0.003, 6.432, -6.884], [2.16, 6.478, -5.344], [-2.16, 2.16, -5.344], [-2.16, 6.478, -5.344], [-2.16, 10.797, -5.344], [-6.478, 6.478, -5.344], [2.16, 8.638, -3.818], [-2.16, 4.319, -3.818], [-2.16, 8.638, -3.818], [-6.478, 4.319, -3.818], [2.16, 4.319, -3.818], [-4.319, 8.638, -2.29], [0.0, 0.0, -2.29], [0.0, 4.319, -2.29], [0.0, 8.638, -2.29], [-4.319, 4.319, -2.29], [-4.319, 10.797, -0.764], [0.0, 2.16, -0.764], [0.0, 6.478, -0.764], [-4.319, 2.16, -0.764], [-4.319, 6.478, -0.764], [-2.16, 6.478, 0.764], [-2.16, 10.797, 0.764], [-6.478, 6.478, 0.764], [2.16, 6.478, 0.764], [-2.16, 2.16, 0.764], [-2.16, 8.638, 2.29], [-6.478, 4.319, 2.29], [2.16, 4.319, 2.29], [2.16, 8.638, 2.29], [-2.16, 4.319, 2.29], [0.0, 4.319, 3.818], [0.0, 8.638, 3.818], [-4.319, 4.319, 3.818], [-4.319, 8.638, 3.818], [4.319, 8.638, 3.818], [0.0, 6.478, 5.344], [-4.319, 2.16, 5.344], [-4.319, 6.478, 5.344], [-4.319, 10.797, 5.344], [0.0, 2.16, 5.344], [-6.495, 6.505, 6.945], [2.196, 6.42, 6.829], [-2.131, 2.167, 6.88], [-2.197, 6.494, 6.881], [-2.19, 10.779, 6.88], [2.338, 8.58, 8.274], [-2.392, 8.645, 8.425], [-2.056, 4.34, 8.438], [-6.556, 4.285, 8.496], [1.989, 4.411, 8.52], [-0.01, 8.237, 9.513], [-4.274, 3.866, 9.745], [-0.08, 5.318, 10.1], [-4.582, 8.592, 10.186], [-0.052, 0.225, 10.21], [0.998, 10.225, 10.956], [0.224, 3.113, 11.992], [-4.103, 5.322, 12.039], [2.426, 7.309, 12.041], [-1.981, 9.624, 12.125], [-0.08, 7.864, 12.688], [-1.494, 1.272, 12.856], [2.044, 4.857, 12.874], [-6.617, 5.67, 12.888], [-1.624, 4.826, 12.904], [-3.743, 11.351, 12.927], [-4.57, 2.824, 12.963], [-3.657, 7.77, 12.938], [0.256, 5.811, 14.767], [-1.89, 6.896, 14.802], [0.76, 9.566, 14.825], [-2.476, 3.088, 14.839], [-5.714, 7.399, 14.839], [0.225, 0.418, 14.872], [-4.624, 9.579, 14.874], [-6.273, 3.67, 14.886], [0.213, 3.102, 14.909], [2.398, 7.446, 14.918], [-4.076, 5.26, 14.98], [-1.909, 9.595, 15.012], [-1.497, 1.254, 16.86], [-3.645, 7.712, 16.853], [1.927, 4.943, 16.806], [-4.536, 2.81, 16.876], [-3.796, 11.311, 16.871], [-1.59, 4.822, 16.842], [-0.062, 7.839, 16.855], [-6.573, 5.731, 16.879], [0.774, 9.58, 18.853], [-5.703, 7.44, 18.866], [0.213, 0.399, 18.853], [-1.907, 6.879, 18.854], [-4.645, 9.575, 18.837], [-2.472, 3.092, 18.853], [0.23, 5.794, 18.848], [-6.275, 3.663, 18.88], [0.232, 3.103, 18.843], [-1.935, 9.59, 18.833], [2.381, 7.409, 18.82], [-4.086, 5.265, 18.93], [-1.482, 1.223, 20.872], [-3.629, 7.81, 20.821], [1.946, 4.97, 20.883], [-4.536, 2.737, 20.816], [-3.832, 11.305, 20.867], [-1.552, 4.801, 20.834], [-0.063, 7.845, 20.861], [-6.648, 5.738, 20.853]]}}], "notes_on_the_results": {"notes": ["in cell 1 the two interfaces together are rich in the semiconductor's anions, as the search could choose among a face's endings and add atoms; a real contact with fewer to draw on could have another barrier", "at electron barriers under 0.11 eV the Fermi level is inside r²SCAN's own conduction band, whose electrons may hold the barrier up", "a negative interface energy may mean that the two crystals gain by reacting, or may come from where a free chemical potential was put in its range. The barrier is that of the arrangements found, and another search could give a different one", "the search could add or remove atoms at the chemical potentials given, as if from a reservoir, and the interface energy includes what that gained; had the two crystals been their only source, with pure elements left over, the same cells would give 0.22 J/m², or less if those elements reacted in turn"]}, "run_times": ["structure search with the learned potential PET-MAD (154 atoms): 818 s on 16 vCPUs (AMD EPYC).", "r²SCAN relaxation in our DFT code (154 atoms): 206 s on 16 vCPUs (AMD EPYC).", "r²SCAN single point in our DFT code (154 atoms): 531 s on 60 vCPUs (AMD EPYC)."]}